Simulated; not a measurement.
{"material": "amorphous Si oxynitride with 38% N", "nominal_atomic_percent": {"N": 23.82, "O": 38.87, "Si": 37.3}, "how_its_cells_were_made": "The learned potential PET-MAD-S 1.6 cooled 6 melts of about 100 atoms (starting temperature 3600 to 4400 K) at 80 to 98 K/ps, with its pressure corrected to DFT's, to 45% of their starting temperature, and then to 300 K in a few ps. VASP, in r²SCAN+rVV10 without spin, then relaxed each glass's atoms and volume at 0 K. Springs kept the hot anions from pairing. So fast a quench leaves more disorder than a real glass has, and the composition may really crystallise or unmix.", "cell": "Number 1 of 6. One cell's values scatter about the glass's.", "atoms_in_the_cell": {"N": 24, "O": 40, "Si": 38}, "structure": {"method": "A learned potential's quench, last relaxed in r²SCAN+rVV10 by our DFT code.", "cubic_cell_side_angstrom": 10.726, "positions_angstrom": {"N": [[7.01, 3.69, 2.1], [8.59, 1.58, 8.57], [1.67, 4.64, 1.13], [6.1, 4.91, 5.08], [5.82, 6.25, 2.55], [0.36, 2.75, 10.19], [8.67, 0.29, 2.92], [6.84, 2.12, 6.27], [10.7, 6.95, 1.57], [6.06, 4.87, 10.49], [4.5, 2.93, 6.05], [9.64, 1.04, 5.63], [1.64, 5.25, 8.99], [2.88, 7.22, 1.94], [0.42, 1.55, 2.87], [1.68, 0.38, 5.31], [7.42, 1.19, 0.61], [3.04, 0.32, 2.87], [10.2, 5.4, 10.2], [5.93, 8.67, 7.07], [1.59, 6.13, 3.7], [7.59, 6.65, 8.83], [9.0, 8.03, 6.84], [8.33, 5.15, 6.43]], "O": [[2.55, 4.84, 5.87], [7.21, 7.31, 5.3], [0.9, 7.01, 6.12], [6.05, 2.39, 9.31], [9.97, 0.9, 0.51], [4.02, 6.48, 7.8], [7.34, 8.58, 2.47], [4.78, 0.36, 4.95], [5.32, 8.05, 0.77], [3.89, 4.14, 9.37], [6.11, 4.47, 7.8], [1.88, 0.95, 0.63], [0.61, 9.46, 6.54], [4.95, 2.64, 0.82], [4.16, 6.88, 4.46], [3.2, 9.44, 0.5], [4.96, 9.17, 3.08], [3.44, 6.79, 10.19], [10.25, 3.32, 7.65], [9.2, 9.32, 0.95], [7.72, 10.35, 7.05], [0.96, 9.5, 1.84], [4.92, 0.52, 7.48], [0.04, 4.6, 5.4], [7.57, 9.66, 4.83], [6.57, 10.51, 9.37], [5.75, 1.08, 2.72], [9.74, 8.65, 3.45], [8.01, 6.13, 1.05], [2.32, 2.67, 4.37], [8.89, 2.82, 3.89], [0.41, 0.98, 7.93], [0.43, 7.82, 8.61], [3.16, 8.77, 6.6], [8.41, 5.41, 3.74], [10.08, 5.86, 7.72], [4.37, 9.02, 8.84], [2.24, 8.71, 4.23], [4.02, 4.35, 3.69], [9.65, 4.33, 1.82]], "Si": [[8.31, 9.42, 3.46], [10.36, 8.58, 1.91], [0.93, 4.37, 10.41], [1.89, 1.25, 3.79], [3.28, 5.65, 9.06], [8.49, 6.54, 7.48], [9.86, 4.51, 6.7], [1.51, 6.06, 1.96], [6.31, 2.13, 1.62], [6.03, 3.71, 6.32], [8.72, 0.18, 1.21], [2.82, 7.33, 3.62], [10.68, 8.01, 7.02], [7.45, 8.81, 6.22], [5.23, 1.37, 6.15], [4.67, 0.04, 3.36], [7.21, 1.26, 9.62], [7.55, 5.78, 5.05], [3.35, 3.68, 5.03], [2.13, 9.47, 5.62], [8.19, 1.14, 6.81], [1.27, 5.65, 5.25], [3.7, 7.89, 0.6], [0.33, 0.48, 6.39], [0.31, 6.26, 9.04], [9.59, 5.77, 0.99], [10.25, 2.12, 8.78], [8.5, 4.02, 2.91], [4.36, 8.06, 7.49], [5.03, 5.58, 3.92], [0.52, 1.75, 0.96], [5.13, 3.44, 10.15], [6.62, 5.39, 9.01], [6.65, 5.27, 1.36], [9.64, 1.38, 3.83], [5.87, 8.02, 2.29], [2.29, 10.35, 1.46], [5.6, 9.95, 8.22]]}}, "density": {"method": "The volume that VASP's r²SCAN+rVV10 gave after the learned potential's quench.", "known_error": "It was 4% from the measured density (root mean square) in 45 oxide glasses and dense films.", "g_per_cm3": 2.75}, "thermal_conductivity": {"method": "Calculated by the harmonic theory of Allen and Feldman, in r²SCAN+rVV10 without spin, by our plane-wave PAW DFT code. That relaxed the cell's atoms again at its volume, to 0.003 eV/Å, and found its force constants by perturbation theory, at 500 eV and Γ. They were interpolated to 4×4×4 wavevectors, with the long-ranged forces of the Born charges. A mode's diffusivity sums its couplings to the others by the heat flux, and we gave that sum's delta function a Gaussian's standard deviation of 1.6 meV, which is four spacings of the lower half of the modes. The modes have Bose–Einstein statistics, and the structure is frozen at every temperature. Anharmonicity, the long free paths of sound waves, any electrons' heat and a film's interfaces are left out.", "known_error": "It usually reads low, and it failed its check on films. For about 55 bulk oxide glasses at room temperature, it gave a median 0.8 of the measured value, and 0.65 to 1.1 for eight in ten. About a quarter of those were measured as diffusivities, which we multiplied by our own heat capacities. For 19 oxide and nitride films the median was 0.8 too, but that range was 0.5 to 1.6, and it predicted the changes between one laboratory's films no better than assuming none. In–Zn and In–Ga–Zn oxides read 0.45 to 0.75, and no oxide of Hf or Zr could be checked. Other temperatures are nearly unchecked, and the cold values can be much lower still, as Si₃N₄'s was at 100 K.", "cautions": ["Some of these results are doubtful; see the notes after them."], "at_300_k_w_per_m_k": 1.11, "along_x_y_and_z_at_300_k_w_per_m_k": [1.08, 1.24, 1.02], "by_temperature_w_per_m_k": {"100 K": 0.458, "150 K": 0.7, "200 K": 0.879, "250 K": 1.01, "300 K": 1.11, "400 K": 1.25, "500 K": 1.34, "600 K": 1.39}, "notes_on_the_results": {"cautions": ["In this cell, halving or doubling the Gaussian changes the value at 100 K by 11%."]}}, "dielectric_response": {"method": "Perturbation theory in r²SCAN+rVV10 by our DFT code, on a shifted 2×2×2 mesh, with the ions' part from the harmonic modes at Γ. One soft mode can dominate that part in a cell.", "known_error": "These weren't themselves checked against measurements. In 356 oxide cells both constants were a median 2% above those of a method in VASP, whose static constant erred by about 25% against measured oxides. That one was 1.6 to 1.8 times too high for five of nine films with much La or Zr, and only 0.4 to 0.6 of the four highest measured constants, those of Nb₂O₅, SrTa₂O₆, LaLuO₃ and a bismuth borate.", "electronic_dielectric_constant": 2.97, "static_dielectric_constant": 5.98, "mean_born_charges_e": {"N": -2.12, "O": -1.82, "Si": 3.26}}, "run_times": ["r²SCAN+rVV10 relaxation, perturbation theory with a field and Allen–Feldman sums in our DFT code (102 atoms): 413 s on 16 vCPUs (AMD EPYC)."]}